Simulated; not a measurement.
{"formula": "CoZr2S4", "space_group": "Cm", "property": "band gap", "method": {"name": "HSE06, without phonons or spin–orbit coupling", "program": "dft", "known_error": "In our tests on 44 magnetic insulators of 3d metals, HSE06 missed the measured gap, mostly an edge of absorption, by 0.7 eV on average, and was usually too wide."}, "notes": ["The least direct gap is taken within one spin.", "Whether the gap is direct is judged in the zone of the magnetic cell, which is twice as large as the crystal's primitive cell and folds its bands.", "HSE06 can open a false gap in a magnetic chalcogenide, pnictide or intermetallic compound of V, Cr, Fe, Co or Ni that is really a metal, or make a real gap far too wide: in one of our tests three times the measured one.", "The remaining notes are on the crystal's structure and ground state.", "r²SCAN's large moments can open a gap in a chalcogenide or pnictide of Fe, Co or Ni that is really a metal, as FeSe is, though a real gap may also be over twice as wide.", "r²SCAN can choose the wrong magnetic order, or give one to a crystal that really has none.", "r²SCAN puts the magnetic metals Cr, Fe and Co too low in energy beside many of their compounds, so this crystal's energy above the hull may be too high."], "caution": "The crystal's structure or ground state is in some doubt; see the notes after the results.", "structure": {"cell": {"a": 13.263, "b": 3.669, "c": 6.32, "beta": 117.77}, "sites": [["Co", "2a", 0, 0, 0], ["Zr", "2a", 0.1778, 0, 0.4995], ["Zr", "2a", 0.6751, 0, 0.0109], ["S", "2a", 0.0517, 0, 0.7096], ["S", "2a", 0.3036, 0, 0.2956], ["S", "2a", 0.5441, 0, 0.2108], ["S", "2a", 0.8033, 0, 0.7916]], "relaxed_in": "r²SCAN", "starting_structure": "a calculated one from the Materials Project"}, "values": {"band_gap_eV": 0.24, "gap_type": "between opposite spins", "least_direct_gap_eV": 0.99}, "ground_state": {"method": "r²SCAN", "program": "dft", "energy_above_hull_meV_per_atom": 43, "band_gap_eV": 0.17, "magnetic_order": "ferromagnetic", "kind_of_order_is_decided_in_this_method": false}, "notes_on_the_results": {"notes": ["The valence top is in the minority spin, and the conduction bottom in the other.", "The remaining notes are on the crystal's structure and ground state.", "The magnetic order is undecided, since an order that lay near or below parallel spins in rougher runs has no final run on this structure.", "A distortion to a lower symmetry strains the crystal by up to 0.3% and shifts atoms by up to 0.07 Å, which is averaged out in the structure that is given."]}, "run_times": {"this_property": ["HSE06 single point with band energies, 4 runs (14 atoms, 36 k-points, spin-polarised): from 1.7 min (bands at 7 k-points) to 1.8 min (bands at 14 k-points) on 16 vCPUs (AMD EPYC), summing to 7.0 min.", "PBEsol+U single point, 4 runs (14 atoms, 12 k-points, spin-polarised): 14 to 22 s each on 4 vCPUs (AMD EPYC), summing to 75 s.", "PBEsol+U search for the lowest filling of the orbitals (14 atoms, 12 k-points, spin-polarised, light settings): 2.4 min on 4 vCPUs (AMD EPYC).", "PBEsol+U single point (14 atoms, 12 k-points, spin-polarised): 30 s on 4 vCPUs (AMD EPYC).", "Together these used 2.2 vCPU-hours."]}}